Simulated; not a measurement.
{"fragment": "MoHCp(CO)", "formula": "MoC6H6O", "abbreviations": {"Cp": "cyclopentadienyl, C5H5"}, "face": "Mo(110)", "about": "Part of a network of reactions for the thermal atomic layer deposition of Mo on itself. The slab was cut from the crystal at rev-vdW-DF2's lattice (a = 3.149 Å), and is 6.7 Å thick, with its lowest 50% of atoms held. In rev-vdW-DF2's tests of this slab with Cl, CO and an adatom, a finer k-mesh than the energies' moved an energy of adsorption by up to 0.03 eV (1.5%), a wider cell (where the site was the same) by 0.02 eV (0.8%), and more held layers by 0.02 eV (0.9%), where the percentages are of those energies' mean size. ", "method": "Plane-wave PAW DFT. rev-vdW-DF2 made the structures and vibrations, from starts that learned potentials proposed, and r²SCAN+rVV10, optB88-vdW and RPBE are single points on those structures. optB88-vdW is close kin to rev-vdW-DF2, so their agreement shows little, and RPBE has no dispersion, so it binds large fragments too weakly. A star marks what is adsorbed. Each fragment is alone in its cell on a clean face, where a film that grows is crowded and rough. Energies are electronic, with no zero-point energy unless they say so. The slab is Mo64, with its lowest 32 atoms held, in a cell of 1.12 nm² by 25 Å, with a dipole correction. Its k-mesh is 2×2 shifted for structures and 3×3 for energies, which are extrapolated from a Gaussian smearing of 0.2 eV. Each energy had a search for lower electronic states. rev-vdW-DF2's also tested for a magnet, and the other methods have spin only where it found one. Free molecules and solids were relaxed in rev-vdW-DF2 too, in cells and meshes of their own, and each method has one cutoff for them and the slab. Atoms count as bonded within 1.22 times the sum of their covalent radii plus 0.1 Å, and hollows of different stacking aren't told apart. Wavenumbers are with the slab held still, so by the reduced mass the stretch of a bond to one of its atoms is too low, by up to about half where that atom is much the lighter.", "search": "The learned potential PET-MAD relaxed 112 starts, which were made by docking it at random sites. It then tried 96 changes to the lowest. Another learned potential relaxed 144 more starts. DFT relaxed 5 of the proposed structures.", "known_errors": ["Against 9 binding energies of H, O and small molecules on Ru, Rh and Ir, derived from measurements, the mean absolute error was 0.33 eV (29% of the mean size) in rev-vdW-DF2, 0.49 (43%) in r²SCAN+rVV10, 0.33 (29%) in optB88-vdW and 0.29 (25%) in RPBE. In rev-vdW-DF2, all of them were too strong. RPBE's error is mostly that of NH₃ and two alkanes, which it binds too weakly or not at all. In rev-vdW-DF2, 7 differences between them of over 0.2 eV (0.61 on average) were 25% off, and 100% had the right sign. So rev-vdW-DF2 missed our pass mark (0.2 eV and 25%, with differences under 50% off and 85% right in sign). Trends between faces are barely tested. No measured case had a halogen, a precursor or a large ligand, or was on Mo or a compound.", "In all 26 whole reactions that were checked against tabulated enthalpies (of metal halides, carbonyls and RuO₄), all four methods put the way from the gaseous precursor to the film too far uphill, by a mean 1.6 to 1.9 eV a molecule (47% to 57% of the mean size). Their spread doesn't show this error, and how it's shared among the steps is unknown.", "A random 75 early fragments were searched again, about three times as hard and from another seed. In rev-vdW-DF2 that found a state over 0.1 eV lower (3% of a mean formation energy) in 6 of them, by at most 0.8 eV. The larger ones among them had had about 50 to 65 starts on PET-MAD, where later ones have 112."], "first_starts_that_became_something_else_on_PET-MAD": {"MoCp(CO)* + H*": 7, "MoH(cyclo[CCHCHCHCH])(CO)* + H*": 3, "MoH([O][C]12[CH][CH][CH]1[CH][CH]2)*": 1}, "formation_energy_eV": {"reaction": "Mo(solid) + 6 CH4(g) + H2O(g) → MoHCp(CO)* + 10 H2(g)", "rev-vdW-DF2": 4.06, "r²SCAN+rVV10": 4.65, "optB88-vdW": 4.01, "RPBE": 6.05, "range": "2.04 eV, 43% of their mean size (0.64 eV without RPBE)", "signs": "agree"}, "in_rev-vdW-DF2": {"bonded": "Mo to 4 Mo; C to 3 Mo; O to 2 Mo; H to 2 Mo", "bonds_to_the_slab_Å": {"Mo1–Mo(s)": [2.61, 2.63, 2.92, 3.23], "C12–Mo(s)": [2.2, 2.28, 2.36], "O13–Mo(s)": [2.15, 2.38], "H14–Mo(s)": [1.99, 2.14]}, "own_bonds_Å": {"Mo1–C2": 2.34, "Mo1–C4": 2.34, "C2–C4": 1.42, "Mo1–C6": 2.35, "C4–C6": 1.43, "Mo1–C8": 2.38, "C6–C8": 1.43, "Mo1–C10": 2.37, "C2–C10": 1.43, "C8–C10": 1.43, "Mo1–C12": 2.02, "C12–O13": 1.34, "Mo1–H14": 1.9}, "bader_charge_e": -1.17, "bader_charges_e": {"Mo1": 0.87, "C2": -0.14, "C4": -0.12, "C6": -0.13, "C8": -0.13, "C10": -0.14, "C12": -0.2, "O13": -1.09}, "work_function_eV": {"clean": 4.84, "with_it": 4.25}, "d_band_centre_of_the_bonded_atoms_when_clean_eV": -0.21, "largest_move_of_a_slab_atom_Å": 0.13, "wavenumbers_cm-1": "39 48 61 128 134 153 190 312 315 331 341 358 429 484 585 585 623 781 792 798 816 821 873 877 931 994 998 1045 1048 1098 1105 1229 1244 1344 1349 1407 1412 3132 3135 3146 3148 3156", "poses_and_their_eV_above_it_on_the_structures_mesh": [["Mo to 4 Mo; C to 3 Mo; O to 2 Mo; H to 2 Mo", 0.0], ["Mo to 4 Mo; C to 3 Mo; O to 1 Mo; H to 1 Mo", 0.17]], "structure_Å": "Mo1 0.00 0.00 2.10; C2 0.81 -0.34 4.27; H3 1.18 -1.32 4.56; C4 -0.54 0.10 4.37; H5 -1.38 -0.48 4.74; C6 -0.61 1.43 3.85; H7 -1.51 2.04 3.78; C8 0.71 1.82 3.46; H9 1.00 2.79 3.06; C10 1.58 0.72 3.71; H11 2.65 0.70 3.51; C12 -1.92 -0.25 1.52; O13 -3.23 -0.18 1.79; H14 0.59 -1.73 1.59; Mo(s) -0.67 -1.50 0.08; Mo(s) -1.54 1.25 -0.05; Mo(s) 2.08 -1.44 0.08; Mo(s) 1.18 1.16 0.06; Mo(s) -3.33 -1.46 0.06; Mo(s) -4.31 1.13 0.12"}, "run_times": ["a search for a fragment's poses with the learned potential PET-MAD (78 atoms): 437 s on 16 vCPUs (AMD EPYC).", "relaxations with a learned potential, and not DFT (78 atoms): 29 s on one shared H100.", "rev-vdW-DF2 relaxation of a slab, 6 runs (64 to 78 atoms): 29 to 1,373 s each on 16 vCPUs (AMD EPYC, Intel Xeon).", "rev-vdW-DF2 single point on a slab, with a search for lower electronic states, 3 runs (64 to 78 atoms): 20 to 426 s each on 16 vCPUs (AMD EPYC, Intel Xeon).", "r²SCAN+rVV10 single point on a slab, with a search for lower electronic states, 2 runs (64 to 78 atoms): 127 to 166 s each on 16 vCPUs (AMD EPYC).", "optB88-vdW single point on a slab, with a search for lower electronic states, 2 runs (64 to 78 atoms): 41 to 64 s each on 16 vCPUs (AMD EPYC).", "RPBE single point on a slab, with a search for lower electronic states, 2 runs (64 to 78 atoms): 45 to 101 s each on 16 vCPUs (AMD EPYC, Intel Xeon).", "rev-vdW-DF2 force constants of an adsorbate by finite differences in the DFT code, 3 runs (78 atoms): 561 to 1,105 s each on 16 vCPUs (AMD EPYC, Intel Xeon)."]}